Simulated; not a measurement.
{"step": "CH3CHCHC* → CH2CHCHC* + H*", "face": "CoSi(100)", "about": "Part of a network of reactions for the thermal atomic layer deposition of CoSi on itself. The slab was cut from the crystal at rev-vdW-DF2's lattice (a = 4.419 Å), and is 7.5 Å thick, with its lowest 50% of atoms held and Co and Si outermost. In rev-vdW-DF2 it had the lowest surface energy, by only 1 to 3%, of 29 endings of 6 low-index faces that aren't polar, each in its smallest cell, at chemical potentials midway between those of the film's equilibria with its two neighbouring solids. In rev-vdW-DF2's tests of this slab with Cl, CO and an adatom, a finer k-mesh than the energies' moved an energy of adsorption by up to 0.008 eV (0.5%), a wider cell (where the site was the same) by 0.005 eV (0.3%), and more held layers by 0.01 eV (0.7%), where the percentages are of those energies' mean size. The clean slab has no moment in rev-vdW-DF2, but r²SCAN+rVV10 has a magnetic state that is 20 meV an atom lower, which isn't used.", "method": "Plane-wave PAW DFT in our DFT code. rev-vdW-DF2 made the structures and vibrations, from starts that learned potentials proposed, and r²SCAN+rVV10, optB88-vdW and RPBE are single points on those structures. optB88-vdW is close kin to rev-vdW-DF2, so their agreement shows little, and RPBE has no dispersion, so it binds large fragments too weakly. A star marks what is adsorbed. Each fragment is alone in its cell on a clean face, where a film that grows is crowded and rough. Energies are electronic, with no zero-point energy unless they say so. The slab is Co48Si48, with its lowest 48 atoms held, in a cell of 1.17 nm² by 25 Å, with a dipole correction. Its k-mesh is 2×2 shifted for structures and 3×3 for energies, which are extrapolated from a Gaussian smearing of 0.2 eV. Each energy had a search for lower electronic states. rev-vdW-DF2's also tested for a magnet, and the other methods have spin only where it found one. Wavenumbers are with the slab held still, so by the reduced mass the stretch of a bond to one of its atoms is too low, by up to about half where that atom is much the lighter. Reactants and products are each at their lowest found, and apart, from runs that aren't among those timed here. Atoms count as bonded within 1.22 times the sum of their covalent radii plus 0.1 Å, and hollows of different stacking aren't told apart.", "search": "The learned potential PET-MAD began 18 scans and 40 guesses with the bonds half made, and refined the lowest, which it also tried at 24 other places. Another learned potential climbed from 32 copies of the lowest tops. DFT tried 3 of the lowest paths, and a lower one may exist. Moves between sites and conformers are taken to be faster than the step. One calculator jumped between all these structures, which is the likely cause of any warning on its trajectory's energy.", "known_errors": ["Against 15 barriers of small molecules on Ru, Rh, Ir and NiAl, derived from measurements (three are those of functionals that match molecular beams, one of them RPBE), the mean absolute error was 0.41 eV (46% of the mean size) in rev-vdW-DF2, 0.50 (55%) in r²SCAN+rVV10, 0.35 (39%) in optB88-vdW and 0.16 (18%) in RPBE. On average rev-vdW-DF2 put the 7 from the gas 0.56 eV (77%) too low, the 5 splittings on the surface 0.29 eV (31%) too low and the 3 recombinations 0.28 eV (22%) too high. In rev-vdW-DF2, 29 differences between them of over 0.2 eV (0.87 on average) were 58% off, and 86% had the right sign. So rev-vdW-DF2 missed our pass mark (0.2 eV and 25%, with differences under 50% off and 85% right in sign). RPBE met it. Trends between faces are barely tested. No measured case had a halogen, a precursor or a large ligand, or was on Mo or a silicide.", "A random 162 steps were searched again on PET-MAD alone, about three times as hard and from another seed. In rev-vdW-DF2 its top was over 0.1 eV lower (about 14% of a typical barrier) in 24, and that much higher in 11. Only 10 of the lower ones were converged saddles that lead to the products, and those were at most 0.5 eV lower.", "As a test of the program alone, VASP made r²SCAN+rVV10 single points on the same structures for 1099 steps of smaller fragments without spin. Its barriers differed from our DFT code's by a mean 0.004 eV (0.6% of their mean size), and by at most 0.03."], "outcome": "The top is a saddle that was converged on DFT's forces, with a negative curvature along its mode. DFT relaxations from its two sides gave the structures before and after it. Those could stop at 0.05 eV/Å, so either may be a shelf and no true minimum.", "top_above_the_reactants_eV": {"rev-vdW-DF2": 1.01, "r²SCAN+rVV10": 1.0, "optB88-vdW": 1.09, "RPBE": 1.26, "range": "0.26 eV, 24% of their mean size (0.09 eV without RPBE)"}, "reaction_energy_eV": {"rev-vdW-DF2": 0.33, "r²SCAN+rVV10": 0.3, "optB88-vdW": 0.39, "RPBE": 0.56, "range": "0.26 eV, 66% of their mean size (0.09 eV without RPBE)", "signs": "agree"}, "rates": {"about": "By transition-state theory, at kT/h over the highest in free energy of the top and the two sides, with no tunnelling, diffusion or count of equivalent paths. Where two fragments meet, a constant is per site, and is to be multiplied by both coverages. The adsorbate's atoms vibrate harmonically on a rigid slab, with imaginary modes and those under 50 cm⁻¹ raised to that, which understates the entropy of what is loosely bound.", "°C": [200, 300, 400], "forward": {"rev-vdW-DF2_zero_point_change_to_the_top_eV": -0.13, "rev-vdW-DF2_prefactor_over_the_top_at_300_°C_per_s": "2.7e+12", "log10_rate_constant_per_s": {"rev-vdW-DF2": [3.1, 4.8, 5.9], "r²SCAN+rVV10": [3.2, 4.8, 6.0], "optB88-vdW": [2.2, 4.0, 5.3], "RPBE": [0.4, 2.5, 4.0], "range": [2.8, 2.3, 2.0], "range_without_RPBE": [1.0, 0.8, 0.7]}}, "backward": {"rev-vdW-DF2_zero_point_change_to_the_top_eV": -0.01, "rev-vdW-DF2_prefactor_over_the_top_at_300_°C_per_s": "8.4e+12", "log10_rate_constant_per_s": {"rev-vdW-DF2": [5.8, 7.1, 8.0], "r²SCAN+rVV10": [5.6, 6.9, 7.8], "optB88-vdW": [5.6, 6.9, 7.8], "RPBE": [5.5, 6.9, 7.8], "range": [0.3, 0.2, 0.2], "range_without_RPBE": [0.2, 0.2, 0.2]}}}, "in_rev-vdW-DF2": {"apart": {"CH3CHCHC*": "C to 2 Co and 2 Si; C to 1 Co (×2)", "CH2CHCHC*": "C to 2 Co and 2 Si; C to 1 Co (×3)", "H*": "H to 1 Co and 1 Si"}, "along_the_path": {"before": {"eV_against_the_top_on_the_structures_mesh": -1.02, "parting_C6–H8_Å": 1.1, "bonded": "C to 2 Co and 2 Si; C to 1 Co (×2)"}, "top": {"eV_against_the_top_on_the_structures_mesh": 0.0, "parting_C6–H8_Å": 1.78, "bonded": "C to 2 Co and 2 Si; C to 1 Co (×2); H to 1 Co"}, "after": {"eV_against_the_top_on_the_structures_mesh": -0.13, "parting_C6–H8_Å": 2.28, "bonded": "C to 2 Co and 2 Si; C to 1 Co (×3); H to 1 Co and 1 Si"}}, "at_the_top": {"bonds_to_the_slab_Å": {"C1–Si(s)": [1.8, 2.0], "C1–Co(s)": [2.08, 2.24], "C4–Co(s)": [2.04], "C6–Co(s)": [2.12], "H8–Co(s)": [1.51]}, "own_bonds_Å": {"C1–C2": 1.42, "C2–H3": 1.1, "C2–C4": 1.44, "C4–H5": 1.09, "C4–C6": 1.42, "C6–H7": 1.09, "C6–H9": 1.09}, "bader_charge_e": -1.64, "bader_charges_e": {"C1": -1.45, "C2": -0.05, "H3": 0.05, "C4": -0.1, "H5": 0.06, "C6": -0.09, "H7": 0.04, "H8": -0.16, "H9": 0.05}, "work_function_eV": {"clean": 4.79, "with_it": 4.26}, "d_band_centre_of_the_bonded_atoms_when_clean_eV": -1.15, "largest_move_of_a_slab_atom_Å": 0.4, "wavenumbers_cm-1": "286i 132 201 247 295 326 354 395 472 508 744 783 820 887 938 1037 1145 1183 1222 1304 1413 1465 1849 3002 3017 3065 3106", "structure_Å": "C1 0.00 0.00 0.64; C2 -0.68 -0.81 1.58; H3 -1.58 -0.41 2.07; C4 -0.24 -2.13 1.95; H5 0.82 -2.36 1.92; C6 -1.18 -3.08 2.41; H7 -2.13 -2.73 2.82; H8 -2.16 -3.72 1.06; H9 -0.82 -4.03 2.81; Co(s) -1.70 -0.33 -0.78; Si(s) 0.42 -1.28 -0.84; Si(s) -0.17 1.72 0.13; Co(s) 1.95 0.28 -0.02; Co(s) -1.15 -2.90 0.29"}}, "run_times": ["a search for a fragment's poses with the learned potential PET-MAD (105 atoms): 775 s on 16 vCPUs (AMD EPYC).", "a search for a step's saddles with the learned potential PET-MAD (105 atoms): 1,646 s on 16 vCPUs (AMD EPYC).", "rev-vdW-DF2 search for a saddle and its ends in our DFT code, with the learned potential PET-MAD choosing the steps, 2 runs (105 atoms): 457 to 960 s each on 16 vCPUs (AMD EPYC).", "rev-vdW-DF2 relaxation of a slab in our DFT code (96 atoms): 26 s on 16 vCPUs (AMD EPYC).", "rev-vdW-DF2 single point on a slab in our DFT code, with a search for lower electronic states, 3 runs (96 to 105 atoms): 18 to 701 s each on 16 vCPUs (AMD EPYC).", "r²SCAN+rVV10 single point on a slab in our DFT code, with a search for lower electronic states, 2 runs (96 to 105 atoms): 173 to 254 s each on 16 vCPUs (AMD EPYC).", "optB88-vdW single point on a slab in our DFT code, with a search for lower electronic states, 2 runs (96 to 105 atoms): 42 to 64 s each on 16 vCPUs (AMD EPYC).", "RPBE single point on a slab in our DFT code, with a search for lower electronic states, 2 runs (96 to 105 atoms): 36 to 68 s each on 16 vCPUs (AMD EPYC).", "searches for saddles and their ends with a learned potential, and not DFT (105 atoms): 29 s on one shared H100.", "rev-vdW-DF2 force constants of an adsorbate by finite differences in our DFT code, 2 runs (105 atoms): 520 to 686 s each on 16 vCPUs (AMD EPYC)."]}